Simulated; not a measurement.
{"formula": "Rb2Cu2TiS4", "space_group": "P4_2/mcm", "property": "the paramagnet's gap, local moments and mass enhancement, from its d electrons' repulsion", "method": {"name": "DFT+DMFT, starting from the crystal as relaxed in r²SCAN", "program": "w2dynamics 1.1.5; Quantum ESPRESSO 7.5; TRIQS 4.0.2", "settings": {"double_counting": "fixed", "kelvin": 600, "anion_u": true}, "run_in": "r²SCAN+DMFT at 600 K with a fixed double counting", "by_quantity": ["band gap: r²SCAN+DMFT at 600 K with a fixed double counting, paramagnetic"], "in_general": "Dynamical mean-field theory solves open d shells' density–density repulsion by quantum Monte Carlo, without magnetic order, spin–orbit coupling or correlations between atoms. It starts from DFT, with a fixed U lowering anions' p levels. U is from linear response (±0.5 eV), and J 70% of the atom's. Gaps are mostly within 1 eV of measurement (Fe₂O₃'s is nearly doubled), γ within about threefold. Some Mott insulators stay metallic. Its bands are r²SCAN's, or PBEsol's if that loop fails, lets a d count run away or loses a high spin. In our tests its gaps on r²SCAN's and PBEsol's bands differed by up to about 0.8 eV, either way. On r²SCAN's its γ was lower in 9 of 10 metals, typically by 15%, and so further below measurement in 8. On r²SCAN's bands over a third of the high-spin oxides of Mn, Fe and Co didn't settle, and so got no values. On PBEsol's, the fluoride MnF₂'s gap is 2 to 4 eV too narrow. Quantum ESPRESSO gives the bands and U. TRIQS gives the orbitals and lattice sums, and w2dynamics the Monte Carlo, which TRIQS repeats. Our own scripts run the loop, fit the self-energy, and derive gaps, masses and γ.", "caveats": ["A broad band may give none, though it holds many states. The gap is found from a self-energy that is continued from imaginary frequencies, so gaps that differ by under about 0.4 eV may differ only by noise.", "Hund's coupling, the double counting and the use of a U on anions were chosen here to suit measured gaps, masses and heat capacities, perhaps including this crystal's."]}, "values": {"paramagnet's_state_by_DMFT_(insulator_semimetal_bad_metal_damped_metal_or_Fermi_liquid)": "insulator", "paramagnet's_gap_by_DMFT_in_eV": 1.9, "magnetic_ions'_share_of_the_states_at_the_poorer_edge_of_the_gap_by_DMFT_taken_as_0_if_there_is_no_gap_or_a_wide_band_sets_it_in_%": 0, "mass_enhancement_by_DMFT": null, "electronic_heat_capacity_coefficient_γ_by_DMFT_per_formula_unit_in_mJ/(mol_K²)": null, "paramagnet's_largest_lasting_local_moment_along_one_axis_by_DMFT_in_μB": 0.0, "largest_instantaneous_local_moment_along_one_axis_by_DMFT_in_μB": 1.49}, "structure": {"cell": {"a": 5.591, "c": 13.294}, "sites": [["Rb", "4i", 0.2611, 0.2611, 0], ["Cu", "4e", 0, 0.5, 0.25], ["Ti", "2b", 0, 0, 0.25], ["S", "8o", 0.2387, 0.2387, 0.3454]], "relaxed_in": "r²SCAN", "starting_structure": "a measured one from the Crystallography Open Database"}, "notes_on_the_results": {"notes": ["DFT+DMFT of the paramagnet at 600 K, by w2dynamics and TRIQS on Quantum ESPRESSO's r²SCAN bands without spin (with a GGA's pseudopotentials). The p levels are lowered by a fixed U, from linear response in other compounds: 3 eV on S. The d shells have U from linear response in PBEsol and J at 70% of the free atom's: 4.0 and 0.57 eV for Ti. Those of Cu have too few states just above or just below the Fermi level to count as open, and were left as bands. The double counting is fixed at the bands' own d counts, which holds the shells near those, in place of the density's feedback.", "The paramagnet is an insulator, with a gap of 1.9 eV, where the bands have a gap of 2.0 eV. In their nearest 0.5 eV, the main bodies of states are 4% Ti d on the filled side and 68% Ti d on the empty one.", "Ti's d shell holds 2.59 electrons with its share of the bonds (2.65 in the bands), and that number fluctuates by ±1.01. Electrons in each orbital, lowest level first (x lies along a, and z at right angles to a and b): e (dz²) 0.42; e (dx²−y²) 0.49; t₂ (dxy) 0.54; t₂ (dxz and dyz) 0.57 × 2.", "Ti's moment is 1.49 μB at any instant, as a root mean square along one axis, and 0.04 μB of that lasts rather than being screened. Its d states peak at about +1.4 eV from the middle of the gap. Peaks that lie over 1 eV away are rough, and may merge. A broad band may give none, though it holds many states. The gap is found from a self-energy that is continued from imaginary frequencies, so gaps that differ by under about 0.4 eV may differ only by noise."]}, "run_times": {"this_calculation": ["Quantum ESPRESSO, DFPT@PBEsol linear-response Hubbard U with its ground state (18 atoms, 1 perturbed atom, coarse k- and q-meshes): 7.7 min on 16 vCPUs (AMD EPYC)."]}}